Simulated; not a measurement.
{"formula": "Ca2Au3As", "space_group": "Fmmm", "property": "electric field gradients and quadrupole couplings", "method": {"name": "r²SCAN", "program": "dft", "known_error": "These runs use's own PAW data, which differ from the ground state's."}, "notes": ["The gradients are for atoms at rest. Vzz is the tensor's principal value of largest size. A coupling is the size of eQVzz/h, for the isotope's tabulated quadrupole moment Q (Stone, IAEA, INDC(NDS)-0833, 2021). A site's number counts its element's sites in the structure's order.", "Spin–orbit coupling is left out, which can move the gradients at and beside Au. In our tests it moved some heavy elements' by next to nothing, and Bi's in Bi₂Se₃ by over half."], "caution": "Some of these results are doubtful; see the notes after them.", "structure": {"cell": {"a": 7.517, "b": 9.129, "c": 15.791}, "sites": [["Ca", "8f", 0.25, 0.25, 0.25], ["Ca", "8g", 0.2371, 0, 0], ["Au", "8i", 0, 0, 0.1722], ["Au", "16m", 0, 0.2436, 0.4143], ["As", "8i", 0, 0, 0.3357]], "relaxed_in": "r²SCAN", "starting_structure": "a calculated one from the Alexandria database"}, "values": {"sites": {"Ca1": {"Vzz_1e21_V_per_m2": -0.29, "asymmetry": 0.19, "isotope": "43Ca", "quadrupole_coupling_size_MHz": 0.289, "highest_NQR_line_MHz": 0.062}, "Ca2": {"Vzz_1e21_V_per_m2": 0.42, "asymmetry": 0.86, "isotope": "43Ca", "quadrupole_coupling_size_MHz": 0.412, "highest_NQR_line_MHz": 0.081}, "Au1": {"Vzz_1e21_V_per_m2": 32.2, "asymmetry": 0.47, "Vzz_axis": "along a", "isotope": "197Au", "quadrupole_coupling_size_MHz": 426, "highest_NQR_line_MHz": 220}, "Au2": {"Vzz_1e21_V_per_m2": 37.1, "asymmetry": 0.47, "Vzz_axis": "along a", "isotope": "197Au", "quadrupole_coupling_size_MHz": 490, "highest_NQR_line_MHz": 254}, "As": {"Vzz_1e21_V_per_m2": -12.5, "asymmetry": 0.0, "isotope": "75As", "quadrupole_coupling_size_MHz": 94.0, "highest_NQR_line_MHz": 47.0}}}, "ground_state": {"method": "r²SCAN", "program": "dft", "energy_above_hull_meV_per_atom": 36, "magnetic_order": "none"}, "notes_on_the_results": {"notes": ["By Löwdin's projections in the DFT code, Au1's d orbitals hold 9.70 electrons, and dxy + dx²−y² − (dxz + dyz)/2 − dz² is −0.06, with z along the axis of Vzz; Au2's d orbitals hold 9.70 electrons, and dxy + dx²−y² − (dxz + dyz)/2 − dz² is −0.05, with z along the axis of Vzz. These counts move charge from anions to cations, so they compare only between sites with like neighbours, and to about 0.03 electron. A positive imbalance makes Vzz more positive, but uneven p orbitals, which aren't counted, often outweigh it.", "The gradient at Au1 and Au2 is less sure than the known error says. Those of linear gold(I) were 11 to 38% too small, and those of square-planar gold(III) up to 1.9 mm/s off, most of all where the measured one is near zero.", "At Ca1, Ca2 and As, a coarser mesh of k-points may change the gradient by up to a quarter, or by 0.04 × 10²¹ V/m² where it is small.", "Where the asymmetry is near 1, Vzz's sign and axis say little."]}, "run_times": {"this_property": ["r²SCAN single point with electric field gradients (12 atoms, 720 k-points): 97 s on 4 vCPUs (Intel Xeon).", "r²SCAN single point with electric field gradients on a coarser k-mesh as a check (12 atoms, 320 k-points): 57 s on 4 vCPUs (Intel Xeon).", "r²SCAN single point (12 atoms, 320 k-points): 49 s on 4 vCPUs (AMD EPYC).", "Together these used 14 vCPU-minutes."]}}